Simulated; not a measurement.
{"formula": "CuGaS2", "space_group": "I-42d", "property": "relaxed structure and ground state", "method": {"name": "optB86b-vdW", "program": "VASP 6.6.1", "in_general": "The crystal is relaxed with density functional theory in VASP, a plane-wave PAW code, using optB86b-vdW, a nonlocal van der Waals functional, with spin. DFT starts from a learned potential's guess (PET-MAD or PET-OMat) where that lies near the starting structure, and from the starting structure too where the guess goes far. A few collinear magnetic orders are tried wherever a moment survives, and the relaxation keeps the starting symmetry unless such an order lowers it. All this is at 0 K, for perfectly ordered crystals, without zero-point energy, spin–orbit coupling or a Hubbard U. VASP gives the energies, forces and stresses, and our own optimiser moves the atoms and the cell, with the stress corrected for the finite cutoff."}, "structure": {"cell": {"a": 5.337, "c": 10.567}, "sites": [["Cu", "4a", 0, 0, 0], ["Ga", "4b", 0, 0, 0.5], ["S", "8d", 0.2475, 0.25, 0.125]], "relaxed_in": "optB86b-vdW", "starting_structure": "a measured one from the Crystallography Open Database", "before_relaxation": {"space_group": "I-42d", "cell": {"a": 5.347, "c": 10.474}, "sites": [["Cu", "4a", 0, 0, 0], ["Ga", "4b", 0, 0, 0.5], ["S", "8d", 0.2538, 0.25, 0.125]]}}, "values": {"volume_Å3_per_atom": 18.81, "density_g_per_cm3": 4.36, "formation_energy_eV_per_atom": -0.616, "band_gap_eV": 0.74, "least_direct_gap_eV": 0.74, "magnetic_order": "none"}, "measured": ["Measured at an unlisted temperature: a = 5.347 Å and c = 10.474 Å (Abrahams and Bernstein, The Journal of Chemical Physics, 1973; COD 9009886). The relaxed volume is 0.5% larger. In the measured cell, the relaxed fractional coordinates put every atom within 0.04 Å of its measured place."], "notes_on_the_results": {"notes": ["Relaxed CuGaS₂: space group I-42d, 8 atoms in the primitive cell, 18.81 Å³ per atom, 4.36 g/cm³", "Neighbours: Cu has 4 S at 2.30 Å [CuS₄ tetrahedron]. Ga has 4 S at 2.31 Å [GaS₄ tetrahedron]. S has 2 Cu at 2.30 Å and 2 Ga at 2.31 Å. The shortest Cu–Cu distance is 3.76 Å, Cu–Ga 3.76 Å and Ga–Ga 3.76 Å.", "Formation energy: −0.616 eV per atom, from fcc Cu (space group Fm-3m), α-Ga (space group Cmce) and orthorhombic S₈ (space group Fddd).", "Magnetism: no moments survive from a start with parallel spins.", "Band gap (optB86b-vdW): 0.74 eV, direct, at Γ."]}, "run_times": {"this_calculation": ["VASP, optB86b-vdW single point, 3 runs (8 atoms): from 21 s (32 k-points, spin-polarised, light settings) to 77 s (147 k-points) on 16 vCPUs (AMD EPYC), summing to 2.1 min.", "The learned potential PET-OMat, finite-difference Hessian to precondition DFT's relaxation (8 atoms): 9 s on 4 vCPUs (AMD EPYC).", "VASP, optB86b-vdW relaxation (8 atoms, 75 k-points, 3 steps): 64 s on 16 vCPUs (AMD EPYC).", "VASP, optB86b-vdW single point with band energies (8 atoms, 147 k-points, bands at 93 k-points): 74 s on 16 vCPUs (AMD EPYC).", "Together these used 71 vCPU-minutes."]}}